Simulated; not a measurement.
{"formula": "YNiRh2Si2", "space_group": "Imma", "property": "electric field gradients and quadrupole couplings", "method": {"name": "r²SCAN", "program": "our DFT code", "known_error": "In our tests on 74 crystals, 83 quadrupole couplings of various elements lay typically 10% from the measured ones, and within 25% four times in five, though small ones can be far off."}, "notes": ["The gradients are for atoms at rest. Vzz is the tensor's principal value of largest size. A coupling is the size of eQVzz/h, for the isotope's tabulated quadrupole moment Q (Stone, IAEA, INDC(NDS)-0833, 2021).", "The gradient at Ni is less sure than the known error says. In our repeats of gradients over 0.3 × 10²¹ V/m² that passed our other checks, our DFT code's and VASP's sizes differed by over a quarter at 17 of 48 sites of Ni and 12 of 44 of Ir, against 4% of all others."], "caution": "Some of these results are doubtful; see the notes after them.", "values": {"sites": {"Y": {"Vzz_1e21_V_per_m2": -4.96, "asymmetry": 0.14}, "Ni": {"Vzz_1e21_V_per_m2": -1.4, "asymmetry": 0.4, "Vzz_axis": "at 88° to its shortest bond (to Si)", "isotope": "61Ni", "quadrupole_coupling_size_MHz": 5.48, "highest_NQR_line_MHz": 2.81}, "Rh": {"Vzz_1e21_V_per_m2": 1.01, "asymmetry": 0.37}, "Si": {"Vzz_1e21_V_per_m2": -3.68, "asymmetry": 0.75}}}, "structure": {"cell": {"a": 7.13, "b": 9.067, "c": 5.562}, "sites": [["Y", "4e", 0, 0.25, 0.7142], ["Ni", "4c", 0.25, 0.25, 0.25], ["Rh", "8f", 0.2827, 0, 0], ["Si", "8h", 0, 0.0879, 0.1979]], "relaxed_in": "r²SCAN", "starting_structure": "a calculated one, made by putting other elements into a structure from the Materials Project or the Crystallography Open Database and relaxing it with the learned potential PET-OMat"}, "ground_state": {"method": "r²SCAN", "program": "our DFT code", "energy_above_hull_meV_per_atom": 11, "magnetic_order": "none"}, "notes_on_the_results": {"notes": ["At Ni, a coarser mesh of k-points changes the gradient by 9%.", "By Löwdin's projections, Ni's d orbitals hold 8.87 electrons, and dxy + dx²−y² − (dxz + dyz)/2 − dz² is −0.09, with z along the axis of Vzz. These counts move charge from anions to cations, so they compare only between sites with like neighbours, and to about 0.03 electron. A positive imbalance makes Vzz more positive, but uneven p orbitals, which aren't counted, often outweigh it.", "At Y, Rh and Si, a coarser mesh of k-points may change the gradient by up to a quarter, or by 0.04 × 10²¹ V/m² where it is small."]}, "run_times": {"this_property": ["Our DFT code, r²SCAN single point with electric field gradients, 2 runs (12 atoms): 11 s (576 k-points) and 16 s (1,152 k-points) on 16 vCPUs (AMD EPYC).", "Our DFT code, r²SCAN single point (12 atoms, 576 k-points): 12 s on 16 vCPUs (AMD EPYC).", "Together these used 10 vCPU-minutes."]}}